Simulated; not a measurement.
{"formula": "As2Te3", "space_group": "C2/m", "property": "relaxed structure and ground state", "method": {"name": "SCAN", "program": "VASP 6.6.1", "in_general": "The crystal is relaxed with density functional theory in VASP, a plane-wave PAW code, using SCAN, a meta-GGA functional, with spin. DFT starts from a learned potential's guess (PET-MAD or PET-OMat) where that lies near the starting structure, and from the starting structure too where the guess goes far. A few collinear magnetic orders are tried wherever a moment survives, and the relaxation keeps the starting symmetry unless such an order lowers it. All this is at 0 K, for perfectly ordered crystals, without zero-point energy, spin–orbit coupling, a Hubbard U or long-range dispersion forces. VASP gives the energies, forces and stresses, and our own optimiser moves the atoms and the cell, with the stress corrected for the finite cutoff.", "caveats": ["Spin–orbit coupling, which is left out, may narrow or close this gap. In our tests on 257 tellurides, pooled over methods from PBE and r²SCAN to hybrids and G₀W₀, it took 0.2 eV off the gap in the median, and up to 0.6."]}, "structure": {"cell": {"a": 14.783, "b": 4.028, "c": 9.98, "beta": 94.92}, "sites": [["As", "4i", 0.1214, 0, 0.4402], ["As", "4i", 0.2947, 0, 0.8583], ["Te", "4i", 0.13, 0, 0.9693], ["Te", "4i", 0.2796, 0, 0.3362], ["Te", "4i", 0.4605, 0, 0.7109]], "relaxed_in": "SCAN", "starting_structure": "a measured one from the Crystallography Open Database", "before_relaxation": {"space_group": "C2/m", "cell": {"a": 14.337, "b": 4.015, "c": 9.887, "beta": 95.06}, "sites": [["As", "4i", 0.1129, 0, 0.4404], ["As", "4i", 0.299, 0, 0.8592], ["Te", "4i", 0.1253, 0, 0.9637], ["Te", "4i", 0.278, 0, 0.3406], ["Te", "4i", 0.4711, 0, 0.7116]]}}, "values": {"volume_Å3_per_atom": 29.61, "density_g_per_cm3": 5.97, "formation_energy_eV_per_atom": -0.004, "band_gap_eV": 0.49, "least_direct_gap_eV": 0.6, "magnetic_order": "none"}, "measured": ["Measured at 300 K: a = 14.337 Å, b = 4.015 Å, c = 9.887 Å and β = 95.06° (Morin et al., Inorganic Chemistry 54, 9936, 2015; COD 9017478). The relaxed volume is 4.4% larger. In the measured cell, the relaxed fractional coordinates put every atom within 0.16 Å of its measured place."], "notes_on_the_results": {"notes": ["Relaxed As₂Te₃: space group C2/m, 10 atoms in the primitive cell, 29.61 Å³ per atom, 5.97 g/cm³", "Neighbours: As1 has 3 Te (1 at 2.64 and 2 at 2.74 Å). As2 has 6 Te at 2.76 to 2.97 Å. Te1 has 3 As (1 at 2.76 and 2 at 2.82 Å). Te2 has 3 As (1 at 2.64 and 2 at 2.94 Å). Te3 has 3 As (2 at 2.74 and 1 at 2.97 Å).", "The strongest bonds, judged by their lengths, form chains, and the shortest contact between those is As–Te at 3.26 Å.", "DFT ends in this structure both from the starting structure and from a learned potential's guess.", "Formation energy: −0.004 eV per atom, from grey As (space group R-3m) and trigonal Te (space group P3_121).", "Magnetism: no moments survive from a start with parallel spins.", "Band gap (SCAN): 0.49 eV, indirect, from a point near k = (0.98, 0.18, 0) to the zone-boundary point k = (1, 0, −0.5). The least direct gap is 0.60 eV, at a point near k = (0, 0, 0.31). Spin–orbit coupling, which is left out, may narrow or close this gap. In our tests on 257 tellurides, pooled over methods from PBE and r²SCAN to hybrids and G₀W₀, it took 0.2 eV off the gap in the median, and up to 0.6. Here k is in the reciprocal axes of the conventional cell."]}, "run_times": {"this_calculation": ["VASP, SCAN single point, 2 runs (10 atoms, 25 k-points, spin-polarised, light settings): 3.6 to 3.8 min each on 4 vCPUs (AMD EPYC).", "The learned potential PET-OMat, finite-difference Hessian to precondition DFT's relaxation, 4 runs (10 atoms): 9 to 10 s each on 4 vCPUs, summing to 37 s.", "VASP, SCAN relaxation, 4 runs (10 atoms): from 4.4 min (80 k-points, 3 steps) to 8.7 min (40 k-points, 7 steps) on 16 vCPUs (AMD EPYC), summing to 23 min.", "VASP, SCAN single point with band energies (10 atoms, 80 k-points, bands at 312 k-points): 12 min on 16 vCPUs (Intel Xeon).", "Together these used 10 vCPU-hours."]}}